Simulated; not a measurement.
{"formula": "Ba2Mn2OSe2F2", "space_group": "I4/mmm", "property": "infrared spectrum", "method": {"name": "r²SCAN, from the harmonic vibrations at Γ and the Born charges, with those charges from Berry phases, and with the electronic permittivity in HSE06", "program": "dft", "known_error": "In our tests of r²SCAN on 200 measured infrared and Raman lines of 41 crystals, half of the frequencies were within 1.6% and nine in ten within 7%, soft ones worst, but no intensity was compared with a measurement; none of those tests was on a magnet."}, "notes": ["By symmetry, the optical modes are 2A1g + B1g + 3Eg, seen in Raman spectra alone; 4A2u + 5Eu, seen in infrared spectra alone; and B2u, seen in neither.", "The lines are at their harmonic, transverse frequencies. Stability away from Γ wasn't calculated. Intensities are areas, averaged over directions and for a mole of the formula as it's written. A relative one has the largest as 100, and is null where symmetry forbids the line. Brackets give the direction of the field that is absorbed. Only the main shares of the kinetic energy are given. A line with no motion named may still stretch bonds.", "The remaining notes are on the crystal's structure and ground state.", "r²SCAN can choose the wrong magnetic order, or give one to a crystal that really has none."], "caution": "Some of these results are doubtful; see the notes after them.", "structure": {"cell": {"a": 4.239, "c": 19.89}, "sites": [["Ba", "4e", 0, 0, 0.1715], ["Mn", "4c", 0, 0.5, 0], ["O", "2a", 0, 0, 0], ["Se", "4e", 0, 0, 0.4073], ["F", "4d", 0, 0.5, 0.25]], "relaxed_in": "r²SCAN", "starting_structure": "a calculated one from the Materials Project"}, "values": {"infrared_active_lines": 9, "strongest_line_cm-1": 358, "its_intensity_km_per_mol": 1467, "total_intensity_km_per_mol": 3882, "highest_polar_longitudinal_frequency_cm-1": 431, "lines": [{"frequency_cm-1": 68, "symmetry": "A2u (∥ c)", "relative_intensity": 8, "raman_active": false, "kinetic_energy": "Ba 46%, Se 24%, Mn 16%"}, {"frequency_cm-1": 70, "symmetry": "Eu (⊥ c)", "relative_intensity": 4, "raman_active": false, "kinetic_energy": "Mn 61%, Ba 30%"}, {"frequency_cm-1": 78, "symmetry": "Eg", "relative_intensity": null, "raman_active": true, "kinetic_energy": "Ba 69%, Se 30%"}, {"frequency_cm-1": 93, "symmetry": "B2u", "relative_intensity": null, "raman_active": false, "kinetic_energy": "Mn 100%"}, {"frequency_cm-1": 116, "symmetry": "Eu (⊥ c)", "relative_intensity": 57, "raman_active": false, "kinetic_energy": "Se 70%, Mn 17%"}, {"frequency_cm-1": 121, "symmetry": "Eg", "relative_intensity": null, "raman_active": true, "kinetic_energy": "Se 70%, Ba 29%"}, {"frequency_cm-1": 130, "symmetry": "A1g", "relative_intensity": null, "raman_active": true, "kinetic_energy": "Ba 79%, Se 21%"}, {"frequency_cm-1": 151, "symmetry": "A2u (∥ c)", "relative_intensity": 14, "raman_active": false, "kinetic_energy": "Se 44%, Mn 36%"}, {"frequency_cm-1": 163, "symmetry": "Eu (⊥ c)", "relative_intensity": 1, "raman_active": false, "kinetic_energy": "Mn 96%"}, {"frequency_cm-1": 173, "symmetry": "A1g", "relative_intensity": null, "raman_active": true, "kinetic_energy": "Se 79%, Ba 21%"}, {"frequency_cm-1": 206, "symmetry": "Eu (⊥ c)", "relative_intensity": 38, "raman_active": false, "kinetic_energy": "F 88%"}, {"frequency_cm-1": 210, "symmetry": "B1g", "relative_intensity": null, "raman_active": true, "kinetic_energy": "F 100%"}, {"frequency_cm-1": 231, "symmetry": "A2u (∥ c)", "relative_intensity": 33, "raman_active": false, "kinetic_energy": "O 48%, F 36%"}, {"frequency_cm-1": 262, "symmetry": "Eg", "relative_intensity": null, "raman_active": true, "kinetic_energy": "F 98%"}, {"frequency_cm-1": 313, "symmetry": "A2u (∥ c)", "relative_intensity": 9, "raman_active": false, "kinetic_energy": "F 52%, O 22%, Mn 15%"}, {"frequency_cm-1": 358, "symmetry": "Eu (⊥ c)", "relative_intensity": 100, "raman_active": false, "kinetic_energy": "O 91%", "motion": "stretches Mn–O"}]}, "ground_state": {"method": "r²SCAN", "program": "dft", "energy_above_hull_meV_per_atom": 0, "magnetic_order": "antiferromagnetic"}, "notes_on_the_results": {"notes": ["The field's k-mesh was a little too coarse. So HSE06's response is corrected by half of the change that PBEsol+U shows from that mesh to a converged one, since HSE06's electronic permittivity changed by about that share in our tests. Uncorrected, the mean electronic permittivity is 4.58. In our tests HSE06's electronic permittivity was 5% below the measured one in MnO, and 7 to 25% below PBEsol+U's in four oxides.", "The Born charges, as means over directions and each element's atoms, are 2.89 for Ba, 2.42 for Mn, −2.63 for O, −2.28 for Se and −1.71 for F.", "The remaining notes are on the crystal's structure and ground state.", "Without a U, the gap in r²SCAN of a compound with moments on an open d shell can be several times too narrow."]}, "run_times": {"this_property": ["r²SCAN finite-difference Γ-point phonons with their ground state (18 atoms, 50 k-points, spin-polarised): 7.7 min on 16 vCPUs (Intel Xeon).", "r²SCAN single point with Berry-phase polarisation (18 atoms, 98 k-points, spin-polarised): 3.9 min on 4 vCPUs (AMD EPYC).", "r²SCAN single point with Berry-phase polarisation, 12 runs (18 atoms, 98 k-points, spin-polarised): 76 s to 5.1 min each on 16 vCPUs, summing to 26 min.", "HSE06 single point (18 atoms, 25 k-points, spin-polarised): 97 s on 16 vCPUs (AMD EPYC).", "HSE06 DFPT permittivity and Born charges with their ground state (18 atoms, 25 k-points, spin-polarised): 12 min on 32 vCPUs (AMD EPYC).", "PBEsol+U single point, 2 runs (18 atoms, spin-polarised): 28 s (32 k-points) and 71 s (128 k-points) on 4 vCPUs.", "PBEsol+U single point with band energies, 2 runs (18 atoms, 128 k-points, spin-polarised): 12 s (bands at 42 k-points) and 12 s (bands at 12 k-points) on 16 vCPUs (AMD EPYC).", "PBEsol+U DFPT permittivity and Born charges with their ground state, 2 runs (18 atoms, spin-polarised): 51 s (25 k-points) and 6.9 min (50 k-points, 144-point k-mesh for the field's response in a reduced basis) on 16 vCPUs (AMD EPYC).", "Together these used 18 vCPU-hours."]}}